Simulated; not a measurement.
{"formula": "Tb", "space_group": "P6_3/mmc", "property": "relaxed structure and ground state", "method": {"name": "r²SCAN+D3", "program": "our DFT code", "in_general": "The crystal is relaxed with density functional theory in our DFT code, a plane-wave PAW code, using r²SCAN+D3, with spin. That is r²SCAN, a meta-GGA functional, with the D3(BJ) correction for dispersion forces. DFT starts from a learned potential's guess (PET-MAD or PET-OMat) where that lies near the starting structure, and from the starting structure too where the guess goes far. A few collinear magnetic orders are tried wherever a moment survives, and the relaxation keeps the starting symmetry unless such an order lowers it. All this is at 0 K, for perfectly ordered crystals, without zero-point energy, spin–orbit coupling or a Hubbard U. D3 adds an attraction between pairs of atoms, whose strength goes by their elements and their numbers of neighbours. It is used with Becke–Johnson damping and without its three-body term. D4 has one, but its pair terms differ too, since they depend on charges and have other fitted numbers. In the binding between layers, chains or molecules, that difference outweighed the triples in about half of 38 crystals that we compared. For some elements the pairs' strength can change abruptly with the number of neighbours, which put steps of up to 75 meV per atom in the energies of their measured crystals as we scaled the cells. Such steps turned up with Cr, Mn, Fe, Co, Ni, Ge, Mo, Tc, Ru, Pd, In, Sn, W, Re, Tl and Pb, though seldom with some of them.", "caveats": ["The steps are smaller in alloys. The energy above competing phases mostly cancels these steps. A frozen 4f shell overstates the lanthanides' contraction. In our r²SCAN tests against measured cells, insulators' volumes were typically 2% too large with Pr or Nd and 1 to 2% too small with Dy to Tm, against 0.5% too large with Y, La or Lu.", "Our PAW files hold the 4f electrons of Tb in the core, as those of a trivalent ion, so its 4f moments and levels are left out unless a method treats that shell by name."]}, "notes": ["Tb is calculated as trivalent, with its 4f electrons held in the core, so their moment and levels are left out. Its PAW file is pslibrary's, regenerated by Quantum ESPRESSO 7.5's atomic code with an added f projector that was set by agreement with VASP."], "caution": "Some of these results are doubtful; see the notes after them.", "structure": {"cell": {"a": 3.607, "c": 5.678}, "sites": [["Tb", "2c", "1/3", "2/3", 0.25]], "relaxed_in": "r²SCAN+D3", "starting_structure": "a measured one from the Crystallography Open Database", "before_relaxation": {"space_group": "P6_3/mmc", "cell": {"a": 3.601, "c": 5.694}, "sites": [["Tb", "2c", "1/3", "2/3", 0.25]]}}, "values": {"volume_Å3_per_atom": 32.0, "density_g_per_cm3": 8.25, "formation_energy_eV_per_atom": 0.0, "band_gap_eV": 0.0, "magnetic_order_without_4f_moments": "antiferromagnetic", "net_spin_moment_without_4f_moments_μB_per_formula_unit": 0.0, "largest_atomic_spin_moment_without_4f_moments_μB": 0.22}, "measured": ["Measured at an unlisted temperature: a = 3.601 Å and c = 5.694 Å (Spedding et al., Acta Crystallographica, 1956; COD 9010992). The relaxed volume is 0.1% larger."], "notes_on_the_results": {"notes": ["Relaxed Tb: space group P6_3/mmc, 2 atoms in the primitive cell, 32.00 Å³ per atom, 8.25 g/cm³", "Neighbours: Tb has 12 Tb (6 at 3.52 and 6 at 3.61 Å) [anticuboctahedron].", "Formation energy: 0.000 eV per atom, from hcp Tb (space group P6_3/mmc, with weak antiferromagnetic 5d moments in r²SCAN+D3).", "Holding 4f in the core leaves false steps in formation energy. Beyond La's own error against measurement, our sesquioxides in plain r²SCAN are bound too weakly by 0.4 eV for each Pr, 0.25 for Nd and 0.1 for Sm, and too strongly for Dy, Ho and Tm. The steps are smaller in alloys. The energy above competing phases mostly cancels these steps. A frozen 4f shell overstates the lanthanides' contraction. In our r²SCAN tests against measured cells, insulators' volumes were typically 2% too large with Pr or Nd and 1 to 2% too small with Dy to Tm, against 0.5% too large with Y, La or Lu.", "Magnetism: undecided, since the lowest states are too close to rank with confidence. One has a net moment of 0.6 μB per formula unit, and the results here are for another, which is antiferromagnetic, with no net moment. Spins are opposed in half of the Tb–Tb pairs at 3.52 Å and in none at 3.61 Å. The spins form (001) layers 2.8 Å apart, two up and two down. The moments within atomic spheres, whose radii are about 0.4 of each atom's shortest bond and so grow with it, are Tb ±0.22 μB. DFT often gives a metal weak moments that the real one lacks, so these may not be real. Tb's 4f moment is left out, since its 4f electrons are held in the core.", "This is the lowest state found from seven collinear starts. On the structure relaxed from parallel spins, rougher runs with fewer k-points give the states these energies in meV per Tb, by the share of Tb–Tb pairs that are opposed: this order (half at 3.54 Å), −1.2; parallel (0.3 μB on Tb), 0; no moments, +18.9. With each relaxed and with the full k-points, this state lies 2.8 meV per Tb below parallel spins.", "Band gap (r²SCAN+D3): none, so it is a metal. The density of states at the Fermi level, averaged over about 0.1 eV, is 1.17 per eV per atom."], "on_the_method": {"caveats": ["Holding 4f in the core leaves false steps in formation energy. Beyond La's own error against measurement, our sesquioxides in plain r²SCAN are bound too weakly by 0.4 eV for each Pr, 0.25 for Nd and 0.1 for Sm, and too strongly for Dy, Ho and Tm."]}}, "run_times": {"this_calculation": ["Our DFT code, r²SCAN+D3 single point (2 atoms, 196 k-points, spin-polarised): 7 s on 4 vCPUs (Intel Xeon).", "Our DFT code, r²SCAN+D3 single point, 14 runs: from 3 s (2 atoms, 1,152 k-points, light settings) to 1.9 min (4 atoms, 576 k-points, spin-polarised, light settings) on 16 vCPUs (Intel Xeon), summing to 8.6 min.", "Our DFT code, r²SCAN+D3 relaxation, 9 runs (spin-polarised): from 17 s (4 atoms, 400 k-points, 4 steps) to 2.2 min (4 atoms, 1,944 k-points, 6 steps) on 16 vCPUs (Intel Xeon), summing to 9.4 min.", "Our DFT code, r²SCAN+D3 single point with band energies, 3 runs (4 atoms, 1,944 k-points, bands at 182 k-points, spin-polarised): 43 to 49 s each on 16 vCPUs (Intel Xeon), summing to 2.4 min.", "s-dftd3, D3 dispersion energies at several volumes (2 atoms): 1 s on 4 vCPUs (Intel Xeon).", "Together these used 5.4 vCPU-hours."]}}